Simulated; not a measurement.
{"reaction": "GaMe2(OAc) → GaMe2 + OAc", "what": "Loss of OAc from (acetato)dimethylgallium as a radical, in the gas", "ligands": {"Me": "methyl", "OAc": "acetato"}, "about": "Each species is calculated as one uncharged molecule in vacuum, in its lowest form found, whatever its form in a real solid, liquid or vapour. Molecules are chosen to fill series, and some have never been made.", "series": ["Loss of OAc from MMe2(OAc) as a radical, in the gas", "Loss of X from GaMe2X as a radical, in the gas", "Loss of OAc from Ga(OAc)Z2 as a radical, in the gas"], "method": {"program": "The DFT code, in Gaussian basis sets, with all electrons and scalar relativity (X2C).", "structures": "Shapes, conformers and spins were searched with the learned potential OrbMol-v2. The lowest few of each spin were then relaxed in PBE0-D3(BJ), which also gave the harmonic vibrations. That used x2c-TZVPPall on C and H, and the energies' basis on other atoms.", "energies": "Single points on those structures, each with a search for lower electronic states, in x2c-TZVPPall (quadruple zeta from K on) with added diffuse functions, and with no counterpoise correction. Open shells are unrestricted, and so is a singlet where that lowers it. Each species has the spin that is lowest in ωB97M-V, which is the main method. ωB97M(2) is a double hybrid.", "CCSD(T)": "On restricted Hartree–Fock orbitals, in x2c-TZVPPall, plus MP2's change on going to x2c-QZVPPall with added diffuse functions. Hf to Hg instead have cc-pwCVTZ-PP and cc-pwCVQZ-PP, with core potentials. The valence is correlated, with any shells just under it, and the rest is frozen. It isn't extrapolated to a complete basis. Where CCSD(T)'s reference wasn't Hartree–Fock's lowest determinant, both runs of MP2 kept that reference, by maximum overlap. ", "thermal_terms": "An ideal gas at 1 bar, of rigid rotors with PBE0-D3(BJ)'s unscaled harmonic vibrations. The entropy of modes under about 100 cm⁻¹ is damped by Grimme's formula. Only one conformer counts, so entropies and free energies of floppy molecules are rough. All the methods share these terms, and the spin–orbit shift.", "charges_and_bond_orders": "Intrinsic charges and spin populations come from the DFT code's own form of intrinsic atomic orbitals, and bond orders are Wiberg–Mayer indices in similar orbitals.", "spin_orbit_coupling": "Only degenerate radicals' first-order lowering is counted, from their PBE0 orbitals, or for a free atom from the DFT code's built-in PBE atom."}, "check_against_measurements": "This reaction counts as unchecked, as the check had too few cases like it. On 36 measured main-group bond enthalpies (nearly all to H, halogens or alkyls, and none of them to Ga or In), ωB97M-V is off by a mean of 10 kJ/mol (3.1%), and passes the marks that were set beforehand.", "check_of_the_search": "Of 139 random reactions that were searched again, with 2.5 times the effort and other random starts, 0 of 263 species and 2 of 32 saddles came out over 4 kJ/mol lower. The largest fall in a barrier was 41 kJ/mol (13%). The reaction enthalpies moved by a mean of 0.1 kJ/mol (0.04%). That leaves out 1 whose repeat hadn't ended.", "doubts": ["Some of these results are doubtful; see the notes after them."], "products_less_reactants": {"enthalpy_at_298_K_kJ_per_mol": {"ωB97M-V": 493.7, "PBE0-D3(BJ)": 466.3, "r²SCAN-D4": 454.4, "ωB97M(2)": 495.8, "CCSD(T)": 499.3}, "agreement": "The 5 values agree on its sign. They span 45 kJ/mol, or 9% of ωB97M-V's.", "its_parts_kJ_per_mol": {"ωB97M-V electronic energy": 508.0, "spin–orbit shift": 0.0, "PBE0-D3(BJ) zero-point energy": -16.1, "heating to 298 K": 1.9}, "PBE0-D3(BJ)_entropy_at_298_K_J_per_mol_K": 189, "ωB97M-V_Gibbs_energy_at_1_bar_kJ_per_mol": {"298 K": 437, "500 K": 398, "700 K": 360}, "D3(BJ)_dispersion's_part_of_PBE0's_value_kJ_per_mol": 6.9}, "the_broken_bond_in_PBE0-D3(BJ)": {"ligand": "OAc", "binds": "by 2 of its 2 possible donor atoms", "distances_Å": {"Ga–O": [2.033, 2.034]}, "sum_of_those_bonds'_orders": 0.8, "ligand's_intrinsic_charge_e": -0.46, "ligand's_Bader_charge_e": -0.71, "electronic_energy_to_part_the_unrelaxed_fragments_kJ_per_mol": 499, "their_relaxation_afterwards_kJ_per_mol": {"the rest": -9, "the ligand": -10}}, "ceilings_on_the_rate": {"method": "A rough ceiling, as no path was searched: the equilibrium constant, times the rate at which the two products would rejoin if every collision of hard spheres 5 Å across did so, and at most kT/h. A barrier to rejoining, a change of spin or the need to line up makes the real rate lower, perhaps by powers of ten. It's the forward rate alone, in the high-pressure limit, so a small molecule at a reactor's pressure can be far slower, and a surface far faster. The rates aren't checked against measurements, and an error of 10 kJ/mol changes one 8-fold at 300 °C. The methods share their entropies, whose error can be tenfold too, and isn't in the spread.", "200 °C": {"log10_of_the_rate_per_s": {"ωB97M-V": -34.8, "PBE0-D3(BJ)": -31.7, "r²SCAN-D4": -30.4, "ωB97M(2)": -35.0, "CCSD(T)": -35.4}, "spread_across_methods_in_powers_of_ten": 5.0, "in_ωB97M-V": {"set_by": "the products' parting", "ΔH_kJ_per_mol": 493, "log10_of_the_prefactor_of_exp(−ΔH/RT)_per_s": 19.6}}, "300 °C": {"log10_of_the_rate_per_s": {"ωB97M-V": -25.3, "PBE0-D3(BJ)": -22.8, "r²SCAN-D4": -21.7, "ωB97M(2)": -25.5, "CCSD(T)": -25.8}, "spread_across_methods_in_powers_of_ten": 4.1, "in_ωB97M-V": {"set_by": "the products' parting", "ΔH_kJ_per_mol": 492, "log10_of_the_prefactor_of_exp(−ΔH/RT)_per_s": 19.6}}, "400 °C": {"log10_of_the_rate_per_s": {"ωB97M-V": -18.6, "PBE0-D3(BJ)": -16.5, "r²SCAN-D4": -15.6, "ωB97M(2)": -18.8, "CCSD(T)": -19.0}, "spread_across_methods_in_powers_of_ten": 3.5, "in_ωB97M-V": {"set_by": "the products' parting", "ΔH_kJ_per_mol": 491, "log10_of_the_prefactor_of_exp(−ΔH/RT)_per_s": 19.5}}}, "species": [{"species": "GaMe2(OAc)", "name": "(acetato)dimethylgallium", "formula": "C4H9GaO2", "spin": "singlet", "starts_relaxed": {"by the learned potential": 24, "by DFT, until clearly higher": 1}, "in_PBE0-D3(BJ)": {"bonds_to_the_centre": [{"ligand": "Me", "count": 2, "distances_Å": {"Ga–C": 1.944}, "bond_order": 0.88, "relaxed_force_constant_N_per_m": 245, "ligand's_intrinsic_charge_e": -0.29}, {"ligand": "OAc", "count": 1, "binds": "by 2 of its 2 possible donor atoms", "distances_Å": {"Ga–O": [2.033, 2.034]}, "sum_of_those_bonds'_orders": 0.8, "ligand's_intrinsic_charge_e": -0.46}], "angles_degrees": {"C–Ga–C": [133], "C–Ga–O": [109, 110], "O–Ga–O": [65]}, "centre's_charge_e": {"intrinsic": 1.05, "Bader": 1.51}, "dipole_moment_D": 0.63, "highest_filled_level_eV": -7.8, "orbital_gap_eV": 7.51, "zero_point_energy_kJ_per_mol": 324.2, "entropy_at_298_K_J_per_mol_K": 419, "strongest_harmonic_infrared_bands_[cm⁻¹,km/mol]": [[717, 127], [780, 52], [1451, 54], [1534, 294], [1598, 232]], "atoms_Å": "Ga 0.000 0.000 0.000; C 1.125 -0.128 -1.580; H 2.168 0.063 -1.325; H 0.812 0.598 -2.331; H 1.064 -1.127 -2.016; C -0.052 -0.973 1.683; H 0.902 -0.891 2.205; H -0.836 -0.577 2.328; H -0.249 -2.032 1.508; O -0.502 1.946 0.319; C -1.648 1.696 -0.155; C -2.697 2.753 -0.225; O -1.889 0.517 -0.548; H -2.244 3.741 -0.240; H -3.324 2.672 0.666; H -3.331 2.598 -1.095"}}, {"species": "GaMe2", "name": "dimethylgallium", "formula": "C2H6Ga", "spin": "doublet", "⟨S²⟩_in_ωB97M-V": 0.752, "starts_relaxed": {"by the learned potential": 16, "by DFT, until clearly higher": 1}, "in_PBE0-D3(BJ)": {"bonds_to_the_centre": [{"ligand": "Me", "count": 2, "distances_Å": {"Ga–C": 1.987}, "bond_order": 0.91, "relaxed_force_constant_N_per_m": 194, "ligand's_intrinsic_charge_e": -0.29}], "angles_degrees": {"C–Ga–C": [119]}, "centre's_charge_e": {"intrinsic": 0.59, "Bader": 0.81}, "centre's_intrinsic_spin_population": 0.76, "dipole_moment_D": 0.6, "highest_filled_level_eV": -4.92, "orbital_gap_eV": 3.0, "zero_point_energy_kJ_per_mol": 183.1, "entropy_at_298_K_J_per_mol_K": 323, "strongest_harmonic_infrared_bands_[cm⁻¹,km/mol]": [[501, 15], [542, 47], [774, 46], [3034, 21], [3117, 23]], "atoms_Å": "Ga 0.000 0.000 0.000; C -1.288 1.513 0.033; H -2.284 1.221 0.361; H -0.901 2.288 0.702; H -1.352 1.936 -0.973; C 1.880 0.365 -0.533; H 2.501 -0.528 -0.547; H 2.306 1.087 0.170; H 1.880 0.819 -1.527"}}, {"species": "OAc", "name": "the neutral radical of the acetato ligand", "formula": "C2H3O2", "smiles": "CC([O])=O", "spin": "doublet", "⟨S²⟩_in_ωB97M-V": 0.757}], "notes_on_the_results": {"doubts": ["The DFT code warned of OAc in CCSD(T) (other roots, reference not lowest), so that method's value is less sure."]}, "run_times": ["search over shapes, conformers and spins, with the learned potential OrbMol-v2, 3 runs (7 to 16 atoms): 19 to 110 s each on 4 vCPUs (AMD EPYC).", "PBE0-D3(BJ) relaxations and vibrations, in the DFT code (16 atoms): 145 s on 8 vCPUs (AMD EPYC).", "single points in four functionals, with PBE0's charges and bond orders, in the DFT code (16 atoms): 87 s on 8 vCPUs (AMD EPYC).", "PBE0-D3(BJ) relaxations and vibrations, in the DFT code, 2 runs (7 to 9 atoms): 73 to 87 s each on 4 vCPUs (AMD EPYC).", "single points in four functionals, with PBE0's charges and bond orders, in the DFT code, 2 runs (7 to 9 atoms): 21 to 61 s each on 4 vCPUs (AMD EPYC).", "CCSD(T) in a triple-zeta basis, and MP2 in a quadruple-zeta one, in the DFT code (16 atoms): 214 s on 16 vCPUs (AMD EPYC).", "CCSD(T) in a triple-zeta basis, and MP2 in a quadruple-zeta one, in the DFT code, 3 runs (7 to 9 atoms): 42 to 77 s each on 8 vCPUs (AMD EPYC, Intel Xeon).", "PBE0-D3(BJ) single points of the two unrelaxed fragments, in the DFT code (9 atoms): 8 s on 4 vCPUs (AMD EPYC)."]}